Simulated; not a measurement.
{"formula": "CsEuMgTe3", "space_group": "Cmcm", "property": "Mössbauer parameters", "of": {"nucleus": "151Eu"}, "method": {"name": "r²SCAN+rVV10", "program": "dft", "known_error": "In our tests its isomer shifts missed 26 measured ones by 1.3 mm/s on average, of a range of 14."}, "notes": ["The parameters are for atoms at rest. Velocities are for the γ ray of 21.54 keV. The coupling is eQVzz, for the ground level's tabulated quadrupole moment Q of +903 mb (Stone, IAEA, INDC(NDS)-0833, 2021).", "The isomer shift is against EuF₃, from the density at the nucleus by a straight line that is fitted to the measured shifts of 26 sites. It spreads the shifts of Eu(II) about half as widely again as they are measured. For Eu(III) it has held only in oxides and a fluoride. Beside Cl and Br, r²SCAN left that ion partly divalent, and its shift 4 mm/s too low. We haven't compared this nucleus's calculated couplings with measured ones.", "Spin–orbit coupling is left out, which can move the gradients at and beside Eu and Te. In our tests it moved some heavy elements' by next to nothing, and Bi's in Bi₂Se₃ by over half.", "The gradients are those of the magnetic state, whose order, uneven filling of the orbitals or slight distortion can give a site a gradient or an asymmetry that the structure's symmetry forbids.", "In a metal, Eu that is really trivalent or of intermediate valence can come out too nearly divalent, with a shift that is several mm/s too low.", "Where the asymmetry is near 1, the signs and Vzz's axis say little.", "The remaining notes are on the crystal's structure and ground state.", "r²SCAN puts Eu's filled 4f levels too high, which narrows the gap of a compound of divalent Eu or closes it, and its volume can be 5% too small."], "caution": "The crystal's structure or ground state is in some doubt; see the notes after the results.", "structure": {"cell": {"a": 4.626, "b": 16.459, "c": 12.15}, "sites": [["Cs", "4c", 0, 0.2574, 0.25], ["Eu", "4a", 0, 0, 0], ["Mg", "4c", 0, 0.5387, 0.25], ["Te", "4c", 0, 0.9407, 0.25], ["Te", "8f", 0, 0.3736, 0.5549]], "relaxed_in": "r²SCAN+rVV10", "starting_structure": "a calculated one, made by putting other elements into a structure from the Materials Project or the Crystallography Open Database and relaxing it with the learned potential PET-OMat"}, "values": {"sites": {"Eu": {"isomer_shift_mm_per_s": -5.7, "quadrupole_coupling_mm_per_s": 2.43, "Vzz_1e21_V_per_m2": 1.93, "asymmetry": 0.89, "Vzz_axis": "at 47° to its shortest bond (to Te)"}}}, "ground_state": {"method": "r²SCAN+rVV10", "program": "dft", "energy_above_hull_meV_per_atom": 59, "magnetic_order": "antiferromagnetic", "kind_of_order_is_decided_in_this_method": false}, "notes_on_the_results": {"notes": ["No hyperfine field is given, since in our tests at Eu and Gd its contact part was 3 to 8 times the whole measured field.", "The remaining notes are on the crystal's structure and ground state.", "The magnetic order is undecided, since the lowest states are too close to rank with confidence.", "r²SCAN+rVV10 can choose the wrong magnetic order in a metal."]}, "run_times": {"this_property": ["r²SCAN+rVV10 single point with electric field gradients, 2 runs (24 atoms, spin-polarised): 2.5 min (96 k-points) and 5.9 min (216 k-points) on 16 vCPUs (AMD EPYC)."]}}